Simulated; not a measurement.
{"formula": "BaNb4O11", "space_group": "P6_322", "property": "large polarons", "method": {"name": "r²SCAN, by Fröhlich's model and Feynman's solution of it, from the band masses, the Born charges and the vibrations at Γ", "program": "dft", "known_error": "In our tests on six simple semiconductors and halides, the electrons' coupling lay within 20% of the value that follows from measurements in five (listed by Devreese, arXiv:cond-mat/0004497) and was half of it in CuCl (whose measured phonon we took from memory), and holes, edges of d or f bands and compounds of Pb, Bi or Po weren't tested."}, "notes": ["Masses are in electron masses, at the polar phonons' energy from each band edge, and α is the Fröhlich coupling. The model leaves out short-range forces, which can trap a carrier whatever its α.", "Here k is in the reciprocal vectors of the cell that is given.", "The remaining notes are on the crystal's structure and ground state.", "In a wide-gap oxide of Ti, V, Nb, Ta, Mo or W, the gap in r²SCAN is typically 0 to 15% below the measured edge of absorption, by our tests."], "caution": "Some of these results are doubtful; see the notes after them.", "structure": {"cell": {"a": 6.335, "c": 12.458}, "sites": [["Ba", "2c", "1/3", "2/3", 0.25], ["Nb", "2d", "1/3", "2/3", 0.75], ["Nb", "6g", 0.6474, 0, 0], ["O", "4f", "1/3", "2/3", 0.0329], ["O", "6g", 0.2405, 0, 0], ["O", "12i", 0.0716, 0.437, 0.6519]], "relaxed_in": "r²SCAN", "starting_structure": "a calculated one from the Materials Project"}, "values": {"electron_frohlich_coupling": 4.64, "electron_polaron_binding_meV": 392, "electron_polaron_mass_m_e": null, "hole_frohlich_coupling": 4.7, "hole_polaron_binding_meV": 400, "hole_polaron_mass_m_e": null, "mean_longitudinal_polar_phonon_meV": 79}, "ground_state": {"method": "r²SCAN", "program": "dft", "energy_above_hull_meV_per_atom": 22, "magnetic_order": "none"}, "notes_on_the_results": {"notes": ["ε∞ is 5.72 and ε₀ is too large to be sure of, and 1/ε∞ − 1/ε₀, as a mean over directions, is 0.171. The longitudinal polar modes that screen most lie between 41 and 106 meV.", "Electrons, at a point near k = (0.33, 0.33, 0.13): the conductivity mass is 3.5, and α uses ⟨√m⟩² = 4.0. Summed over the polar modes, α is 4.64, and with a mean phonon of 79 meV the length √(ħ/2mω) is 3.5 Å. The polaron is bound by 392 meV, and its mass is 12. By direction and band, the masses run from about 1.7 to 7.5 or more, so one mass stands for them only roughly. So heavy a carrier, with so short a length, may really be a small polaron, which this model doesn't describe. By another interpolation of the bands, summed over the whole zone with any other valleys, the conductivity mass is about 3.2 instead, so the polaron's mass counts as no value.", "Holes, at A: the conductivity mass is 4.9, and α uses ⟨√m⟩² = 4.2, over 2 bands. Summed over the polar modes, α is 4.70, and with a mean phonon of 79 meV the length √(ħ/2mω) is 3.4 Å. The polaron is bound by 400 meV, and its mass is 20. With the band's anisotropy, the coupling adds to the polaron's mass, to first order, as α = 5.33 would in a round band. The bands' mixing, which is left out, would make the polaron heavier. So heavy a carrier, with so short a length, may really be a small polaron, which this model doesn't describe. The band is no ellipsoid, and by a rough estimate its warping could change the polaron's mass by over a fifth. So the polaron's mass counts as no value.", "Each band within 0.12 eV of an edge is calculated out to 0.4 Å⁻¹ from it, and interpolated smoothly between the calculated directions. The conductivity mass is from the carriers' mean squared speed in those bands, by Boltzmann's weights. Their kT is set to two fifths of the phonons' energy, so that a parabolic band's current would be carried at that energy.", "For the coupling and the range of masses, a band is taken as a parabola in each direction, which understates α and the polaron's mass where it flattens further out. Where it doesn't reach the phonons' energy, the parabola is fitted where it comes nearest to that, and is rough. In the coupling, a split-off band counts by its Boltzmann factor at 300 K, or is left out if it's over 0.04 eV away and flat in some direction. A polaron's mass is the conductivity mass times the factor that Feynman's whole solution gives for the ellipsoid that best fits its band.", "In this method a strain lowers the structure's energy, so it is mechanically unstable, and these values are for it undistorted."]}, "run_times": {"this_property": ["r²SCAN DFPT Γ-point phonons, permittivity and Born charges with their ground state (32 atoms, 32 k-points, further k-points of its own for the field's response): 1.8 min on 16 vCPUs (AMD EPYC).", "r²SCAN DFPT Γ-point phonons with their ground state (32 atoms, 108 k-points): 6.5 min on 16 vCPUs (AMD EPYC).", "r²SCAN single point with band energies, 3 runs (32 atoms, 32 k-points): from 27 s (bands at 42 k-points) to 1.9 min (bands at 366 k-points) on 16 vCPUs, summing to 3.7 min.", "r²SCAN single point with band energies (32 atoms, 32 k-points, bands at 1 k-point): 24 s on 4 vCPUs (AMD EPYC).", "Together these used 3.2 vCPU-hours."]}}